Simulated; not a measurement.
{"formula": "TaN", "space_group": "P-62m", "property": "core-level binding energy in X-ray photoemission", "of": {"line": "N 1s"}, "method": {"name": "HSE06 without the valence electrons' spin–orbit coupling, with a core electron lifted to the Fermi level on one atom in a supercell of 54 atoms, and the valence electrons relaxed (ΔSCF)", "program": "dft", "known_error": "In our tests without moments, this calculation in HSE06 missed 25 measured lines of B to Ti by 0.45 eV on average, mostly on the low side."}, "notes": ["The energies are the calculation's own, with no measured line to set their scale. In the supercell, the DFT code's search for a lower state of the electrons was off. Satellites, vibrations and surfaces are left out."], "values": {"binding_energy_from_the_fermi_level_eV": 397.75, "counted_from": "the Fermi level"}, "structure": {"cell": {"a": 5.201, "c": 2.908}, "sites": [["Ta", "1a", 0, 0, 0], ["Ta", "2d", "1/3", "2/3", 0.5], ["N", "3f", 0.3923, 0, 0]], "relaxed_in": "r²SCAN", "starting_structure": "a measured one from the Crystallography Open Database"}, "ground_state": {"method": "r²SCAN", "program": "dft", "energy_above_hull_meV_per_atom": 0, "magnetic_order": "none"}, "notes_on_the_results": {"notes": ["The same calculation in plain r²SCAN gives 398.08 eV. Part of that difference is the core's own, and alike in all of the element's crystals."]}, "run_times": {"this_property": ["HSE06 single point (6 atoms, 576 k-points): 44 s on 16 vCPUs (AMD EPYC).", "HSE06 ΔSCF core-level binding energy from a ground state and a spin-polarised core-hole run (54 atoms, 4×4×4 k-mesh): 43 min on 32 vCPUs (Intel Xeon).", "r²SCAN single point (6 atoms, 576 k-points): 4 s on 4 vCPUs (AMD EPYC).", "r²SCAN ΔSCF core-level binding energy from a ground state and a spin-polarised core-hole run (54 atoms, 4×4×4 k-mesh): 2.6 min on 16 vCPUs (AMD EPYC).", "Together these used 24 vCPU-hours."]}}